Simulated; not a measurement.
{"formula": "RbSn2Br5", "space_group": "I4/mcm", "property": "relaxed structure and ground state", "method": {"name": "r²SCAN+D4", "program": "dft", "in_general": "The crystal is relaxed with density functional theory in a plane-wave PAW code, using r²SCAN+D4, with spin. That is r²SCAN, a meta-GGA functional, with the D4 correction for dispersion forces. DFT starts from a learned potential's guess (PET-MAD or PET-OMat) where that lies near the starting structure, and from the starting structure too where the guess goes far. A few collinear magnetic orders are tried wherever a moment survives, and the relaxation keeps the starting symmetry unless such an order lowers it. All this is at 0 K, for perfectly ordered crystals, without zero-point energy, spin–orbit coupling or a Hubbard U. D4 adds an attraction between pairs of atoms, whose strength goes by their elements, their numbers of neighbours and their estimated charges, and a term for triples. For many elements the pairs' strength can change abruptly with the number of neighbours, which put steps of up to 40 meV per atom in the energies of their measured crystals as we scaled the cells. Such steps turned up with Be, Na, Mg, K, Ca, Cr, Mn, Fe, Co, Ni, Rb, Sr, Tc, Ru, Pd, In, Sn, Cs, Ba, Eu, Re, Os, Tl and Pb, though seldom with some of them. Smaller ones, of up to about 7 meV per atom, also turned up with some of the other elements, most often Mo and W."}, "notes": ["The dispersion term of r²SCAN+D4 can change abruptly with an atom's number of neighbours. As we scaled measured crystals' cells, this put steps of up to 11 meV per atom in the energies of some with Rb, and of up to 7 meV per atom in the energies of some with Sn. We didn't check this crystal or its elements' references for such a step. One could make its cell and energy wrong."], "structure": {"cell": {"a": 8.5, "c": 14.853}, "sites": [["Rb", "4a", 0, 0, 0.25], ["Sn", "8h", 0.1837, 0.6837, 0], ["Br", "4c", 0, 0, 0], ["Br", "16l", 0.1626, 0.6626, 0.3648]], "relaxed_in": "r²SCAN+D4", "starting_structure": "a calculated one from the Materials Project", "before_relaxation": {"space_group": "I4/mcm", "cell": {"a": 8.472, "c": 15.096}, "sites": [["Rb", "4a", 0, 0, 0.25], ["Sn", "8h", 0.1815, 0.6815, 0], ["Br", "4c", 0, 0, 0], ["Br", "16l", 0.1631, 0.6631, 0.3672]]}}, "values": {"volume_Å3_per_atom": 33.54, "density_g_per_cm3": 4.47, "formation_energy_eV_per_atom": -1.159, "band_gap_eV": 2.63, "least_direct_gap_eV": 2.84, "magnetic_order": "none"}, "notes_on_the_results": {"notes": ["Relaxed RbSn₂Br₅: space group I4/mcm, 16 atoms in the primitive cell, 33.54 Å³ per atom, 4.47 g/cm³", "Neighbours: Rb has 10 Br (8 at 3.61 and 2 at 3.71 Å). Sn has 4 Br (2 at 2.73 and 2 at 3.11 Å, the nearest two 95° apart) [SnBr₄, all to one side, with angles of 80, 95 and 150°; 4 more Br at 3.57 Å]. Br1 has 4 Sn at 3.11 Å and 2 Rb at 3.71 Å. Br2 has 1 Sn at 2.73 Å and 2 Rb at 3.61 Å.", "Formation energy: −1.159 eV per atom, from bcc Rb (space group Im-3m), grey Sn (space group Fd-3m) and solid Br₂ (space group Cmce).", "Magnetism: no moments survive from a start with parallel spins.", "Band gap (r²SCAN+D4): 2.63 eV, indirect, from a point near k = (0.3, 0.3, 1) to the zone-boundary point k = (0, 0, 1). The least direct gap is 2.84 eV, at the zone-boundary point k = (0, 0, 1). Here k is in the reciprocal axes of the conventional cell."]}, "run_times": {"this_calculation": ["r²SCAN+D4 single point, 2 runs (16 atoms): 12 s (16 k-points, spin-polarised) and 13 s (75 k-points) on 4 vCPUs (AMD EPYC).", "r²SCAN+D4 relaxation (16 atoms, 16 k-points, 6 steps): 15 s on 4 vCPUs (AMD EPYC).", "r²SCAN+D4 single point with band energies, 2 runs (16 atoms, 16 k-points): 6 s (bands at 38 k-points) and 6 s (bands at 26 k-points) on 16 vCPUs (AMD EPYC).", "Together these used 5.9 vCPU-minutes."]}}